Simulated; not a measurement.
{"series": "Be on Ga's site in ordered InGaZnO4, at each charge, as a scatterer of heat", "what_changes": "the charge", "about": "These values are gathered from the members' own records, and the series may have further members that aren't given here. A pair of members is compared in the methods that have both. The methods disagree on it if two put it in opposite orders, each by more than any stated margin, and it's otherwise too close to tell if one is within that margin. Signs are counted likewise. A percentage is null where the mean size is within the margin. Agreement between methods doesn't show that they're right.", "quantities": [{"quantity": "the thermal resistivity that 1e20 defects per cm³ add at 300 K, in m K/kW", "methods_and_checks": ["Each value is from VASP's force constants in that method, our T-matrix for one defect, and phono3py's Boltzmann equation, with our own sum over the three lowest branches. HSE06 and PBEsol take part of their force constants from r²SCAN, so the three aren't independent. Scattering by free carriers is left out, and for dopants that give them the measured added resistivity is typically four times r²SCAN's. For other impurities r²SCAN's is typically off by a factor of 1.6, either way. Both missed our pass mark of 1.5. Defects nearly always lower the conductivity, so the tally of signs says little here."], "members": [{"member": "a charge of +1", "r²SCAN": 13.0, "HSE06": 12.5, "PBEsol": 12.9}, {"member": "a charge of −1", "r²SCAN": 6.77, "HSE06": 6.31, "PBEsol": 7.24}], "agreement": {"all methods": {"on_each_member's_sign": {"agree": 2, "disagree": 0}, "on_each_pair's_order": {"agree": 1, "disagree": 0}}, "HSE06 against r²SCAN": {"on_each_member's_sign": {"agree": 2, "disagree": 0}, "on_each_pair's_order": {"agree": 1, "disagree": 0}, "mean_difference": -0.48, "mean_absolute_difference_as_percent_of_the_mean_size": 4.9, "mean_absolute_difference_in_changes_between_members_as_percent_of_their_mean_size": 0.6}, "PBEsol against r²SCAN": {"on_each_member's_sign": {"agree": 2, "disagree": 0}, "on_each_pair's_order": {"agree": 1, "disagree": 0}, "mean_difference": 0.185, "mean_absolute_difference_as_percent_of_the_mean_size": 2.9, "mean_absolute_difference_in_changes_between_members_as_percent_of_their_mean_size": 9.1}}}, {"quantity": "the fall in the conductivity, as a mean over directions, at 300 K with 1e20 defects per cm³, in per cent", "methods_and_checks": ["Each value is from VASP's force constants in that method, our T-matrix for one defect, and phono3py's Boltzmann equation, with our own sum over the three lowest branches. HSE06 and PBEsol take part of their force constants from r²SCAN, so the three aren't independent. Scattering by free carriers is left out, and for dopants that give them the measured added resistivity is typically four times r²SCAN's. For other impurities r²SCAN's is typically off by a factor of 1.6, either way. Both missed our pass mark of 1.5. Defects nearly always lower the conductivity, so the tally of signs says little here."], "members": [{"member": "a charge of +1", "r²SCAN": 24.3, "HSE06": 24.1, "PBEsol": 23.1}, {"member": "a charge of −1", "r²SCAN": 14.3, "HSE06": 13.8, "PBEsol": 14.4}], "agreement": {"margin": 1.0, "all methods": {"on_each_member's_sign": {"agree": 2, "disagree": 0}, "on_each_pair's_order": {"agree": 1, "disagree": 0}}, "HSE06 against r²SCAN": {"on_each_member's_sign": {"agree": 2, "disagree": 0}, "on_each_pair's_order": {"agree": 1, "disagree": 0}, "mean_difference": -0.35, "mean_absolute_difference_as_percent_of_the_mean_size": 1.8, "mean_absolute_difference_in_changes_between_members_as_percent_of_their_mean_size": 3.0}, "PBEsol against r²SCAN": {"on_each_member's_sign": {"agree": 2, "disagree": 0}, "on_each_pair's_order": {"agree": 1, "disagree": 0}, "mean_difference": -0.55, "mean_absolute_difference_as_percent_of_the_mean_size": 3.4, "mean_absolute_difference_in_changes_between_members_as_percent_of_their_mean_size": 13.0}}}, {"quantity": "the guest's mean stiffness against being moved alone, as a change in per cent from that of the atom that it replaces", "methods_and_checks": ["Each value is from VASP's force constants in that method, our T-matrix for one defect, and phono3py's Boltzmann equation, with our own sum over the three lowest branches. HSE06 and PBEsol take part of their force constants from r²SCAN, so the three aren't independent. Scattering by free carriers is left out, and for dopants that give them the measured added resistivity is typically four times r²SCAN's. For other impurities r²SCAN's is typically off by a factor of 1.6, either way. Both missed our pass mark of 1.5."], "members": [{"member": "a charge of +1", "r²SCAN": -36.0, "HSE06": -31.0, "PBEsol": -30.0}, {"member": "a charge of −1", "r²SCAN": -46.0, "HSE06": -43.0, "PBEsol": -41.0}], "agreement": {"margin": 2.0, "all methods": {"on_each_member's_sign": {"agree": 2, "disagree": 0}, "on_each_pair's_order": {"agree": 1, "disagree": 0}}, "HSE06 against r²SCAN": {"on_each_member's_sign": {"agree": 2, "disagree": 0}, "on_each_pair's_order": {"agree": 1, "disagree": 0}, "mean_difference": 4.0, "mean_absolute_difference_as_percent_of_the_mean_size": 9.8, "mean_absolute_difference_in_changes_between_members_as_percent_of_their_mean_size": 20.0}, "PBEsol against r²SCAN": {"on_each_member's_sign": {"agree": 2, "disagree": 0}, "on_each_pair's_order": {"agree": 1, "disagree": 0}, "mean_difference": 5.5, "mean_absolute_difference_as_percent_of_the_mean_size": 13.4, "mean_absolute_difference_in_changes_between_members_as_percent_of_their_mean_size": 10.0}}}]}